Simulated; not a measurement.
{"property": "how strain changes a point defect's energies", "host": "fcc Pt", "formula": "Pt", "defect": "Ge on a site of Pt", "symbol": "Ge_Pt", "method": "Plane-wave PAW DFT, in a supercell of 108 sites with 6×6×6 k-points, Methfessel–Paxton smearing of 0.2 eV and the defect's own symmetry, at 0 K and without vibrations, dispersion or spin–orbit coupling. It started on that site and was rattled and relaxed, and no other site was searched. PBEsol relaxed the atoms to 0.005 eV/Å without strain, and to 0.01 at each strain of the series. r²SCAN and RPBE each moved the atoms again, without strain. Each method has its own lattice and elastic constants, and its cutoff's middle is 390 eV in PBEsol, 570 eV in r²SCAN and 390 eV in RPBE. Each relaxed cell was searched for lower electronic states of that symmetry. A strained one starts from the unstrained structure and magnetic order, so another form may come lower under strain. Dipoles come from the stress less the perfect supercell's, averaged over the defect's own symmetry.", "known_error": "On about 4×4×4 k-points the main method (PBEsol, or RPBE in Fe, Co and Ni) missed 63 measured volumes of solutes and vacancies in elemental metals by just over 25% of their mean size on average, with every clear sign right, which narrowly fails a mark that was set beforehand. It was worst in iron and for both vacancies that were checked, whose contractions came out about twice the measured ones. No compound was checked. The series' departures from straight lines depend on the k-mesh, and are unsure.", "definitions": "Strain and stress are positive in tension. The conventional cell's a lies along x and its b in the plane of x and y, and tensors are listed as xx, yy, zz, yz, xz and xy. The elastic dipole is minus the formation energy's slope in the strain, with the atoms' chemical potentials fixed. The relaxation volume is that energy's slope in the pressure, where 1 Å³ is 6.24 meV/GPa. It's the crystal's change of volume at a fixed number of sites. An atom's listed neighbours are only its nearest, and may leave out bonds that are over about a tenth longer. Under biaxial strain the crystal is a film on the named plane with a free face, and under uniaxial stress a bar along the named direction with free sides, both by linear elasticity.", "notes": ["r²SCAN has no value for the defect, since the perfect supercell fell into another electronic state."], "host_crystal": {"space_group": "Fm-3m", "a_b_c_Å": {"PBEsol": [3.918, 3.918, 3.918], "r²SCAN": [3.94, 3.94, 3.94], "RPBE": [3.992, 3.992, 3.992]}, "volume_per_atom_Å3": {"PBEsol": 15.03, "r²SCAN": 15.29, "RPBE": 15.91}, "bulk_modulus_GPa": {"PBEsol": 288, "r²SCAN": 272, "RPBE": 231}, "elastic_constants_in_PBEsol_GPa": {"C11": 359, "C12": 253, "C44": 76}}, "structure_in_PBEsol": {"point_group_within_0.04_Å": "m-3m", "in_words": "One Ge has 12 Pt at 2.75 Å, and lies on a site of Pt, which in the perfect crystal has 12 neighbours at a mean 2.77 Å.", "nearest_atoms_Å": ["Ge 0.00 0.00 0.00", "Pt 1.94 1.94 0.00", "Pt 1.94 0.00 1.94", "Pt 1.94 0.00 -1.94", "Pt -1.94 1.94 0.00", "Pt -1.94 -1.94 0.00", "Pt 0.00 -1.94 -1.94", "Pt -1.94 0.00 1.94", "Pt 0.00 1.94 1.94", "Pt 0.00 -1.94 1.94", "Pt 1.94 -1.94 0.00", "Pt -1.94 0.00 -1.94", "Pt 0.00 1.94 -1.94"]}, "Bader_charges_and_volumes_in_PBEsol": "Ge +0.84 e and 11.3 Å³", "elastic_dipole_eV": {"PBEsol": [-0.7, -0.7, -0.7, 0.0, 0.0, 0.0], "RPBE": [-0.4, -0.4, -0.4, 0.0, 0.0, 0.0]}, "relaxation_volume_Å3": {"PBEsol": -0.4, "RPBE": -0.3}, "slopes_of_the_formation_energy": {"meV_per_%_of_biaxial_strain": {"(1 1 1)": {"PBEsol": 5, "RPBE": 3}}, "meV_per_%_of_strain_under_uniaxial_stress": {"[1 0 0]": {"PBEsol": 1, "RPBE": 1}}}, "agreement_of_the_methods": "Each of the defect's volumes and slopes has 2 methods. All are close to zero in every method.", "series_in_PBEsol": {"hydrostatic_pressure": {"volume_change_%": [-1.5, 0.0, 1.5], "pressure_GPa": [4.5, 0.0, -4.13], "defect": {"change_in_formation_energy_meV": [-12, 0, 7], "mean_distance_from_Ge_to_its_12_nearest_Pt_Å": [2.732, 2.747, 2.761]}}, "biaxial_strain_on_(1 1 1)": {"strain_%": [-2.0, -1.0, 0.0, 1.0, 2.0], "stress_GPa": [-8.05, -3.65, 0.0, 3.17, 6.1], "volume_change_per_unit_strain": 0.78, "defect": {"change_in_formation_energy_meV": [-28, -9, 0, 1, -8], "mean_distance_from_Ge_to_its_12_nearest_Pt_Å": [2.733, 2.739, 2.747, 2.755, 2.764]}}, "uniaxial_stress_along_[1 0 0]": {"strain_%": [-1.0, 0.0, 1.0], "stress_GPa": [-1.44, 0.0, 1.56], "volume_change_per_unit_strain": 0.17, "defect": {"change_in_formation_energy_meV": [-5, 0, -3], "mean_distance_from_Ge_to_its_12_nearest_Pt_Å": [2.745, 2.747, 2.748]}}}, "run_times": ["PBEsol relaxation, in the DFT code (108 atoms): 40 s on 32 vCPUs (AMD EPYC).", "PBEsol relaxation and search for lower states of the perfect supercell, in the DFT code (108 atoms): 134 s on 32 vCPUs (AMD EPYC).", "PBEsol relaxation and search for lower states, in the DFT code (108 atoms): 356 s on 32 vCPUs (AMD EPYC 9755).", "PBEsol relaxations and searches for lower states under strain of the perfect supercell, in the DFT code, 3 runs (108 atoms): 250 to 913 s each on 32 vCPUs (AMD EPYC).", "PBEsol relaxations and searches for lower states under strain, in the DFT code, 3 runs (108 atoms): 501 to 1,879 s each on 32 vCPUs (AMD EPYC, Intel Xeon).", "r²SCAN relaxation and search for lower states of the perfect supercell, in the DFT code (108 atoms): 487 s on 32 vCPUs (Intel Xeon).", "r²SCAN relaxation and search for lower states, in the DFT code (108 atoms): 1,287 s on 32 vCPUs (AMD EPYC).", "RPBE relaxation and search for lower states of the perfect supercell, in the DFT code (108 atoms): 155 s on 32 vCPUs (AMD EPYC).", "RPBE relaxation and search for lower states, in the DFT code (108 atoms): 536 s on 32 vCPUs (AMD EPYC)."]}